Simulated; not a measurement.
{"formula": "Mg4NiPt3", "space_group": "I4/mmm", "property": "surface energy and work function", "of": {"face": "(0 0 1)", "termination": "half a plane of Pt, with 2 Mg at 1.52 Å beneath it as cut"}, "method": {"name": "r²SCAN on a slab", "program": "dft", "known_error": "In our r²SCAN tests, work functions were 0.2 eV too low on average and up to 0.7 (37 faces of 16 crystals), and five elements' mean surface energies within 21% of measurement; compounds' are untested."}, "notes": ["The slab has no spin, so any moment that Ni would take up at the face is left out.", "The surface stress is rough: in our test on one face of a metal, it went from 0.8 to 1.9 N/m with the mesh and the thickness.", "The cut leaves half of one plane on each side, and a face that ends in a whole plane can have very different values.", "The cut breaks 40.0 Mg–Pt (2.69 to 2.72 Å), 15.0 Pt–Pt (3.04 to 3.16 Å), 10.0 Mg–Mg (3.04 Å) and 5.0 Ni–Pt (2.97 Å) bonds per nm², for the two new faces together.", "The slab is bare and stoichiometric. A learned potential (PET-OMat) chose its cut and starting positions, from which r²SCAN relaxed it. A reconstruction may have been missed, and no other thickness was tried.", "The values leave out spin–orbit coupling."], "structure": {"cell": {"a": 4.475, "c": 12.03}, "sites": [["Mg", "8g", 0, 0.5, 0.1237], ["Ni", "2a", 0, 0, 0], ["Pt", "2b", 0, 0, 0.5], ["Pt", "4e", 0, 0, 0.2471]], "relaxed_in": "r²SCAN", "starting_structure": "a calculated one from the Alexandria database", "slab": {"atoms": 48, "thickness_A": 18.0, "surface_cell": {"a": 6.33, "b": 6.33, "gamma": 90.0}}}, "values": {"surface_energy_J_per_m2": 1.81, "work_function_eV": 4.14, "tensile_surface_stress_averaged_over_directions_N_per_m": 1.2, "outer_atoms_move_out_from_slab_middle_A": {"Pt": -0.23}}, "ground_state": {"method": "r²SCAN", "program": "dft", "energy_above_hull_meV_per_atom": 42, "magnetic_order": "none"}, "notes_on_the_results": {"notes": ["Another cut of this face gives 1.85 J/m², as the mean of its two sides.", "Another cut of this face gives 1.83 J/m²."]}, "run_times": {"this_property": ["The learned potential PET-OMat, first guess at the structure, which DFT may not use (8 atoms): 8 s on 4 vCPUs (AMD EPYC).", "The learned potential PET-OMat, screening and relaxations of candidate slabs, 3 runs (at most 112 atoms): from 48 s (1 face) to 4.0 min (14 faces) on 16 vCPUs, summing to 5.8 min.", "r²SCAN relaxation in a fixed cell, 6 runs (cell with vacuum): from 16 s (24 atoms, 81 k-points, 4 steps) to 3.5 min (48 atoms, 30 k-points, 7 steps) on 16 vCPUs, summing to 6.8 min.", "r²SCAN single point, 9 runs: from 21 s (24 atoms, 169 k-points, cell with vacuum) to 4.0 min (48 atoms, 56 k-points, cell with vacuum) on 16 vCPUs, summing to 12 min.", "r²SCAN single point, 2 runs (8 atoms): 39 s (1,859 k-points) and 61 s (1,664 k-points) on 4 vCPUs (AMD EPYC).", "Together these used 6.8 vCPU-hours.", "These runs were for 6 cuts of its faces together."]}}